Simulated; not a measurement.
{"formula": "Ba6NiAgAu2", "space_group": "R3", "property": "relaxed structure and formation energy", "method": {"name": "r²SCAN", "program": "dft", "known_error": "On alloys and other crystals with few anions or none in our tests, it missed measured formation enthalpies by 0.05 eV per atom and volumes by 1.5% on average. Its competing phases and elements may have used any of our builds. Put on one zero, their energies agreed within 0.13 meV per atom in nine of ten, but about one magnetic run in fifty ended in another state."}, "notes": ["A learned potential took the relaxation's first steps, and DFT finished it. No distortion of lower symmetry was looked for, except any that an order of spins or orbitals brings, so the crystal may be unstable against one.", "The values with spin–orbit coupling rest on a further run, with no atom moved. All the others leave it out.", "The hull is built from a list of measured and predicted phases of these elements, in the same method. Most of those were relaxed by a learned potential and then loosely by DFT, which in a few left the potential's cell as it was.", "In our tests the cohesive energies of 22 transition metals missed by 0.4 eV per atom on average, and a compound carries its elements' errors in proportion.", "The states at the Fermi level are averaged over about 0.1 eV.", "A label such as Ba1 counts that element's sites, in the structure's order.", "The formation energy is relative to bcc Ba, ferromagnetic fcc Ni, fcc Ag and fcc Au.", "Our list of phases has no other structure of this formula, so none was compared."], "values": {"formation_energy_eV_per_atom": -0.32, "energy_above_hull_meV_per_atom": 76, "cohesive_energy_eV_per_atom": 2.98, "band_gap_eV": 0.0, "states_at_fermi_level_per_eV_per_atom": 0.65, "unenhanced_sommerfeld_coefficient_mJ_per_K2_per_mol_of_atoms": 1.52, "density_g_per_cm3": 5.36, "volume_Å3_per_atom": 42.87, "magnetic_order": "none", "formation_energy_with_spin_orbit_eV_per_atom": -0.315, "band_gap_with_spin_orbit_eV": 0.0, "states_at_fermi_level_with_spin_orbit_per_eV_per_atom": 0.65, "dimensions_of_bonding": 3, "is_polar": true, "nearest_neighbours_Å": {"Ba–Ni": 3.13, "Ba–Au": 3.28, "Ba–Ag": 3.39}, "neighbours": {"Ba1": "1 Ni at 3.13 Å, 2 Au at 3.28 and 3.31 Å and 1 Ag at 3.39 Å", "Ba2": "1 Ni at 3.13 Å, 2 Au at 3.30 and 3.31 Å and 1 Ag at 3.43 Å", "Ni": "6 Ba at 3.13 Å [octahedron]", "Ag": "6 Ba (3 at 3.39 and 3 at 3.43 Å)", "Au1": "6 Ba (3 at 3.30 and 3 at 3.31 Å) [octahedron, angles 83 to 94°]", "Au2": "6 Ba (3 at 3.28 and 3 at 3.31 Å)"}, "shortest_distances_of_other_pairs_Å": {"Ag–Au": 3.77, "Ni–Au": 3.98}, "lowest_mixture_of_other_formulas": [{"formula": "Ba3Au", "space_group": "P6_322", "share_of_atoms": 0.4, "formation_energy_eV_per_atom": -0.436, "structure_is_from": "our own calculations"}, {"formula": "Ba2Au", "space_group": "Fd-3m", "share_of_atoms": 0.3, "formation_energy_eV_per_atom": -0.562, "structure_is_from": "Alexandria"}, {"formula": "BaAg", "space_group": "Pnma", "share_of_atoms": 0.2, "formation_energy_eV_per_atom": -0.267, "structure_is_from": "the Materials Project"}, {"formula": "Ni", "share_of_atoms": 0.1}], "energy_above_that_mixture_meV_per_atom": 76}, "structure": {"cell": {"a": 8.082, "c": 22.736}, "sites": [["Ba", "9b", -0.0006, 0.3183, 0], ["Ba", "9b", 0.0236, 0.6715, 0.8265], ["Ni", "3a", 0, 0, 0.0782], ["Ag", "3a", 0, 0, 0.5795], ["Au", "3a", 0, 0, 0.2533], ["Au", "3a", 0, 0, 0.7454]], "relaxed_in": "r²SCAN", "before_relaxation": {"source": "a calculated one from the Alexandria database", "space_group": "R3", "cell": {"a": 8.163, "c": 22.908}, "sites": [["Ba", "9b", 0.0001, 0.3189, 0], ["Ba", "9b", 0.0225, 0.6717, 0.8265], ["Ni", "3a", 0, 0, 0.0784], ["Ag", "3a", 0, 0, 0.5793], ["Au", "3a", 0, 0, 0.253], ["Au", "3a", 0, 0, 0.7453]]}}, "notes_on_the_results": {"notes": ["No lower state came from starting with parallel spins."]}, "run_times": {"relaxation_and_ground_state": ["The learned potential PET-OMat, first guess at the structure, which DFT may not use (10 atoms): 10 s on 4 vCPUs (AMD EPYC).", "r²SCAN single point, 2 runs (10 atoms): 18 s (98 k-points, light settings) and 43 s (25 k-points, spin-polarised) on 4 vCPUs (AMD EPYC).", "r²SCAN single point, 2 runs (10 atoms, 98 k-points, spin-polarised, light settings): 16 to 18 s each on 16 vCPUs (AMD EPYC).", "r²SCAN relaxation, 2 runs (10 atoms): 18 s (6×6×6 k-mesh, 2 steps) and 19 s (98 k-points, 6 steps) on 16 vCPUs (AMD EPYC).", "r²SCAN single point with band energies (10 atoms, 100 k-points, bands at 90 k-points): 24 s on 16 vCPUs (AMD EPYC).", "r²SCAN single point with density of states (10 atoms, 4×4×4 k-mesh, 8×8×8 k-mesh for the density of states): 19 s on 16 vCPUs (AMD EPYC).", "r²SCAN+SOC single point with density of states (10 atoms, 4×4×4 k-mesh, 8×8×8 k-mesh for the density of states): 75 s on 16 vCPUs (AMD EPYC).", "Together these used 55 vCPU-minutes."]}}